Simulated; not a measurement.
{"material": "amorphous Hf₁O₁.₂₂N₀.₅₂ on 4H-SiC", "family": "amorphous insulators on GaN and silicon carbide", "design": {"channel": "4H-SiC", "host": "Hf", "guest": "Hf", "share": 0.2, "nitrogen": 0.3}, "what": "one periodic stack of amorphous Hf₁O₁.₂₂N₀.₅₂ and 4H-SiC(0001), with two interfaces", "formula": "Hf36C120H24N22O51Si120", "method": "Quenched from the melt with the learned potential PET-MAD, and partly relaxed in r²SCAN with the channel's inner planes held. The barriers use this stack's line-up, HSE06 edges for the channel, and dielectric-dependent PBE0 edges for the vibrating glass. The channel is two mirrored halves, whose backs are capped with hydrogen and face each other across a gap.", "check_against_measurements": {"summary": "Barriers for holes were compared with 18 photoemission values from three groups, mostly of simple oxides on GaN. A change of insulator within one group's values was 0.63 eV off, against 1.03 eV for predicting no change, but among the metal oxides alone it was hardly better than predicting no change. Barriers for electrons failed the same check (1.6 eV off, no better than no change), and oxynitrides, the interface's own dipole and the other properties are unchecked.", "properties": {"barrier for holes": {"bar": "missed, with an error in a change of 0.63 eV, where 0.5 was allowed and predicting no change gives 1.03", "least_change_taken_as_resolved": "0.65 eV"}}, "failed": {"barrier for electrons": "an error in a change of 1.63 eV, against a bar of 0.50 and 1.60 for predicting no change"}}, "known_limit": "Against 12 measured cases on GaN and SiC, ten of this method's conduction edges were within about 0.8 eV, as often high as low. MgO's was about 3 eV too low, and that of an oxide of Al and Ti 1.5 eV too high. So a change in the barrier for electrons between insulators was no better than predicting none.", "caveats": ["By our own rule, a cell is partly crystallised if its cations' strongest Bragg peak is over half a perfect crystal's. Glassy ones have 0.15 to 0.4 of it, and some lie between.", "The hybrid's gaps of these glasses can miss those of real films by about 2 eV either way. Silica's is 9.9 eV against a measured 8.9 (Afanas'ev and Stesmans, 2000), and MgO's barriers on GaN are 2.3 eV for holes and 0.1 for electrons, against a measured 1.2 and 2.8 (Supardan and colleagues, 2019)."], "against_photoemission": "This very pair wasn't compared. In the check's HfO₂ on 4H-SiC, the insulator's conduction edge over the channel's valence edge is 0.23 eV above one group's measured value, and the barrier for holes is 0.57 eV above one group's measured value. Nitrogen moves the valence edge, and this design may miss by another amount.", "quench_ps": 13.8, "partly_crystallised": false, "strongest_bragg_peak_of_the_cations": 0.373, "barriers_ev": {"electrons": 0.17, "holes": 1.006}, "r2scan_gap_at_one_k_point_ev": 2.751, "largest_force_left_ev_angstrom": 0.05, "structure_from_learned_potential": {"lattice_angstrom": [[9.228, 5.328, 0.0], [-9.228, 5.328, 0.0], [0.0, 0.0, 44.001]], "sites_fractional": [["Si", 0.0005, 0.5036, 0.6235], ["Si", 0.1654, 0.8367, 0.6234], ["Si", 0.997, 0.0003, 0.6232], ["Si", 0.1615, 0.3325, 0.622], ["Si", 0.3306, 0.6694, 0.6232], ["Si", 0.3324, 0.1726, 0.6224], ["Si", 0.494, 0.5024, 0.6247], ["Si", 0.6673, 0.8388, 0.6217], ["Si", 0.4966, 0.0051, 0.6247], ["Si", 0.6672, 0.3359, 0.6234], ["Si", 0.8291, 0.6696, 0.6208], ["Si", 0.8306, 0.17, 0.6245], ["C", 0.1657, 0.6693, 0.6089], ["C", 0.3313, 0.0034, 0.6086], ["C", 0.1633, 0.1674, 0.6084], ["C", 0.3296, 0.5017, 0.6091], ["C", 0.4979, 0.8366, 0.6098], ["C", 0.5016, 0.3397, 0.6094], ["C", 0.6608, 0.6678, 0.6086], ["C", 0.8327, 0.0044, 0.6087], ["C", 0.6643, 0.1686, 0.6091], ["C", 0.8331, 0.5027, 0.609], ["C", 0.9981, 0.8346, 0.6084], ["C", 0.9971, 0.3357, 0.6089], ["Si", 0.1666, 0.667, 0.5658], ["Si", 0.3332, 0.0006, 0.5659], ["Si", 0.1657, 0.1663, 0.5656], ["Si", 0.3328, 0.5003, 0.5658], ["Si", 0.4994, 0.8342, 0.566], ["Si", 0.5006, 0.3347, 0.566], ["Si", 0.665, 0.6664, 0.5655], ["Si", 0.8334, 0.0012, 0.5658], ["Si", 0.666, 0.1668, 0.5661], ["Si", 0.8335, 0.5, 0.5657], ["Si", 0.0001, 0.8338, 0.5655], ["Si", 0.9992, 0.3337, 0.5658], ["C", 0.1667, 0.5, 0.5514], ["C", 0.3333, 0.8333, 0.5514], ["C", 0.1667, 1.0, 0.5514], ["C", 0.3333, 0.3333, 0.5514], ["C", 0.5, 0.6667, 0.5514], ["C", 0.5, 0.1667, 0.5514], ["C", 0.6667, 0.5, 0.5514], ["C", 0.8333, 0.8333, 0.5514], ["C", 0.6667, 1.0, 0.5514], ["C", 0.8333, 0.3333, 0.5514], ["C", 0.0, 0.6667, 0.5514], ["C", 0.0, 0.1667, 0.5514], ["Si", 0.1667, 0.5, 0.5084], ["Si", 0.3333, 0.8333, 0.5084], ["Si", 0.1667, 1.0, 0.5084], ["Si", 0.3333, 0.3333, 0.5084], ["Si", 0.5, 0.6667, 0.5084], ["Si", 0.5, 0.1667, 0.5084], ["Si", 0.6667, 0.5, 0.5084], ["Si", 0.8333, 0.8333, 0.5084], ["Si", 0.6667, 1.0, 0.5084], ["Si", 0.8333, 0.3333, 0.5084], ["Si", 0.0, 0.6667, 0.5084], ["Si", 0.0, 0.1667, 0.5084], ["C", 0.1667, 0.6667, 0.494], ["C", 0.3333, 0.0, 0.494], ["C", 0.1667, 0.1667, 0.494], ["C", 0.3333, 0.5, 0.494], ["C", 0.5, 0.8333, 0.494], ["C", 0.5, 0.3333, 0.494], ["C", 0.6667, 0.6667, 0.494], ["C", 0.8333, 0.0, 0.494], ["C", 0.6667, 0.1667, 0.494], ["C", 0.8333, 0.5, 0.494], ["C", 0.0, 0.8333, 0.494], ["C", 0.0, 0.3333, 0.494], ["Si", 0.1667, 0.6667, 0.4511], ["Si", 0.3333, 0.0, 0.4511], ["Si", 0.1667, 0.1667, 0.4511], ["Si", 0.3333, 0.5, 0.4511], ["Si", 0.5, 0.8333, 0.4511], ["Si", 0.5, 0.3333, 0.4511], ["Si", 0.6667, 0.6667, 0.4511], ["Si", 0.8333, 0.0, 0.4511], ["Si", 0.6667, 0.1667, 0.4511], ["Si", 0.8333, 0.5, 0.4511], ["Si", 0.0, 0.8333, 0.4511], ["Si", 0.0, 0.3333, 0.4511], ["C", 1.0, 0.5, 0.437], ["C", 0.1667, 0.8333, 0.437], ["C", 0.0, 0.0, 0.437], ["C", 0.1667, 0.3333, 0.437], ["C", 0.3333, 0.6667, 0.437], ["C", 0.3333, 0.1667, 0.437], ["C", 0.5, 0.5, 0.437], ["C", 0.6667, 0.8333, 0.437], ["C", 0.5, 1.0, 0.437], ["C", 0.6667, 0.3333, 0.437], ["C", 0.8333, 0.6667, 0.437], ["C", 0.8333, 0.1667, 0.437], ["Si", 1.0, 0.5, 0.3939], ["Si", 0.1667, 0.8333, 0.3939], ["Si", 0.0, 0.0, 0.3939], ["Si", 0.1667, 0.3333, 0.3939], ["Si", 0.3333, 0.6667, 0.3939], ["Si", 0.3333, 0.1667, 0.3939], ["Si", 0.5, 0.5, 0.3939], ["Si", 0.6667, 0.8333, 0.3939], ["Si", 0.5, 1.0, 0.3939], ["Si", 0.6667, 0.3333, 0.3939], ["Si", 0.8333, 0.6667, 0.3939], ["Si", 0.8333, 0.1667, 0.3939], ["C", 0.1667, 0.6667, 0.3796], ["C", 0.3333, 0.0, 0.3796], ["C", 0.1667, 0.1667, 0.3796], ["C", 0.3333, 0.5, 0.3796], ["C", 0.5, 0.8333, 0.3796], ["C", 0.5, 0.3333, 0.3796], ["C", 0.6667, 0.6667, 0.3796], ["C", 0.8333, 0.0, 0.3796], ["C", 0.6667, 0.1667, 0.3796], ["C", 0.8333, 0.5, 0.3796], ["C", 0.0, 0.8333, 0.3796], ["C", 0.0, 0.3333, 0.3796], ["H", 0.1667, 0.6667, 0.3553], ["H", 0.3333, 0.0, 0.3553], ["H", 0.1667, 0.1667, 0.3553], ["H", 0.3333, 0.5, 0.3553], ["H", 0.5, 0.8333, 0.3553], ["H", 0.5, 0.3333, 0.3553], ["H", 0.6667, 0.6667, 0.3553], ["H", 0.8333, 0.0, 0.3553], ["H", 0.6667, 0.1667, 0.3553], ["H", 0.8333, 0.5, 0.3553], ["H", 0.0, 0.8333, 0.3553], ["H", 0.0, 0.3333, 0.3553], ["Si", 0.0024, 0.5006, 0.0005], ["Si", 0.1631, 0.8314, 0.0008], ["Si", 0.9987, 0.0003, 0.0], ["Si", 0.1697, 0.3343, 0.0001], ["Si", 0.3328, 0.6681, 0.0004], ["Si", 0.3322, 0.1671, 0.9995], ["Si", 0.4988, 0.502, 0.9993], ["Si", 0.6644, 0.8348, 0.0], ["Si", 0.499, 0.0023, 0.0005], ["Si", 0.6657, 0.3333, 0.0002], ["Si", 0.8318, 0.6664, 0.9999], ["Si", 0.8344, 0.1703, 0.9997], ["C", 0.1668, 0.6672, 0.0145], ["C", 0.3311, 0.0003, 0.0145], ["C", 0.1655, 0.166, 0.0141], ["C", 0.3337, 0.501, 0.0142], ["C", 0.4998, 0.8348, 0.0144], ["C", 0.499, 0.3353, 0.0135], ["C", 0.6647, 0.6678, 0.0135], ["C", 0.8319, 0.0004, 0.0138], ["C", 0.6671, 0.1682, 0.0144], ["C", 0.8337, 0.5004, 0.0143], ["C", 0.9976, 0.8338, 0.0142], ["C", 0.0026, 0.3341, 0.0141], ["Si", 0.1667, 0.6667, 0.0574], ["Si", 0.333, 0.0003, 0.0572], ["Si", 0.1663, 0.1663, 0.0572], ["Si", 0.3334, 0.5, 0.0572], ["Si", 0.5002, 0.8337, 0.0573], ["Si", 0.4998, 0.3338, 0.0569], ["Si", 0.6661, 0.6668, 0.057], ["Si", 0.8329, 0.9999, 0.0571], ["Si", 0.6669, 0.1671, 0.0572], ["Si", 0.8334, 0.5, 0.0571], ["Si", 0.9996, 0.8336, 0.0572], ["Si", 0.0004, 0.3334, 0.0572], ["C", 0.1667, 0.5, 0.0714], ["C", 0.3333, 0.8333, 0.0714], ["C", 0.1667, 1.0, 0.0714], ["C", 0.3333, 0.3333, 0.0714], ["C", 0.5, 0.6667, 0.0714], ["C", 0.5, 0.1667, 0.0714], ["C", 0.6667, 0.5, 0.0714], ["C", 0.8333, 0.8333, 0.0714], ["C", 0.6667, 1.0, 0.0714], ["C", 0.8333, 0.3333, 0.0714], ["C", 0.0, 0.6667, 0.0714], ["C", 0.0, 0.1667, 0.0714], ["Si", 0.1667, 0.5, 0.1144], ["Si", 0.3333, 0.8333, 0.1144], ["Si", 0.1667, 1.0, 0.1144], ["Si", 0.3333, 0.3333, 0.1144], ["Si", 0.5, 0.6667, 0.1144], ["Si", 0.5, 0.1667, 0.1144], ["Si", 0.6667, 0.5, 0.1144], ["Si", 0.8333, 0.8333, 0.1144], ["Si", 0.6667, 1.0, 0.1144], ["Si", 0.8333, 0.3333, 0.1144], ["Si", 0.0, 0.6667, 0.1144], ["Si", 0.0, 0.1667, 0.1144], ["C", 0.1667, 0.6667, 0.1288], ["C", 0.3333, 0.0, 0.1288], ["C", 0.1667, 0.1667, 0.1288], ["C", 0.3333, 0.5, 0.1288], ["C", 0.5, 0.8333, 0.1288], ["C", 0.5, 0.3333, 0.1288], ["C", 0.6667, 0.6667, 0.1288], ["C", 0.8333, 0.0, 0.1288], ["C", 0.6667, 0.1667, 0.1288], ["C", 0.8333, 0.5, 0.1288], ["C", 0.0, 0.8333, 0.1288], ["C", 0.0, 0.3333, 0.1288], ["Si", 0.1667, 0.6667, 0.1717], ["Si", 0.3333, 0.0, 0.1717], ["Si", 0.1667, 0.1667, 0.1717], ["Si", 0.3333, 0.5, 0.1717], ["Si", 0.5, 0.8333, 0.1717], ["Si", 0.5, 0.3333, 0.1717], ["Si", 0.6667, 0.6667, 0.1717], ["Si", 0.8333, 0.0, 0.1717], ["Si", 0.6667, 0.1667, 0.1717], ["Si", 0.8333, 0.5, 0.1717], ["Si", 0.0, 0.8333, 0.1717], ["Si", 0.0, 0.3333, 0.1717], ["C", 1.0, 0.5, 0.1859], ["C", 0.1667, 0.8333, 0.1859], ["C", 0.0, 0.0, 0.1859], ["C", 0.1667, 0.3333, 0.1859], ["C", 0.3333, 0.6667, 0.1859], ["C", 0.3333, 0.1667, 0.1859], ["C", 0.5, 0.5, 0.1859], ["C", 0.6667, 0.8333, 0.1859], ["C", 0.5, 1.0, 0.1859], ["C", 0.6667, 0.3333, 0.1859], ["C", 0.8333, 0.6667, 0.1859], ["C", 0.8333, 0.1667, 0.1859], ["Si", 1.0, 0.5, 0.2289], ["Si", 0.1667, 0.8333, 0.2289], ["Si", 0.0, 0.0, 0.2289], ["Si", 0.1667, 0.3333, 0.2289], ["Si", 0.3333, 0.6667, 0.2289], ["Si", 0.3333, 0.1667, 0.2289], ["Si", 0.5, 0.5, 0.2289], ["Si", 0.6667, 0.8333, 0.2289], ["Si", 0.5, 1.0, 0.2289], ["Si", 0.6667, 0.3333, 0.2289], ["Si", 0.8333, 0.6667, 0.2289], ["Si", 0.8333, 0.1667, 0.2289], ["C", 0.1667, 0.6667, 0.2432], ["C", 0.3333, 0.0, 0.2432], ["C", 0.1667, 0.1667, 0.2432], ["C", 0.3333, 0.5, 0.2432], ["C", 0.5, 0.8333, 0.2432], ["C", 0.5, 0.3333, 0.2432], ["C", 0.6667, 0.6667, 0.2432], ["C", 0.8333, 0.0, 0.2432], ["C", 0.6667, 0.1667, 0.2432], ["C", 0.8333, 0.5, 0.2432], ["C", 0.0, 0.8333, 0.2432], ["C", 0.0, 0.3333, 0.2432], ["H", 0.1667, 0.6667, 0.2675], ["H", 0.3333, 0.0, 0.2675], ["H", 0.1667, 0.1667, 0.2675], ["H", 0.3333, 0.5, 0.2675], ["H", 0.5, 0.8333, 0.2675], ["H", 0.5, 0.3333, 0.2675], ["H", 0.6667, 0.6667, 0.2675], ["H", 0.8333, 0.0, 0.2675], ["H", 0.6667, 0.1667, 0.2675], ["H", 0.8333, 0.5, 0.2675], ["H", 0.0, 0.8333, 0.2675], ["H", 0.0, 0.3333, 0.2675], ["O", 0.0021, 0.4999, 0.9632], ["Hf", 0.1801, 0.6922, 0.6901], ["O", 0.1419, 0.4745, 0.837], ["N", 0.6843, 0.5194, 0.841], ["O", 0.1926, 0.0964, 0.7755], ["O", 0.6057, 0.9495, 0.7153], ["O", 0.3408, 0.6671, 0.9635], ["Hf", 0.1955, 0.3699, 0.8708], ["Hf", 0.6937, 0.751, 0.8623], ["O", 0.6851, 0.3466, 0.6616], ["Hf", 0.4446, 0.9338, 0.8724], ["Hf", 0.0656, 0.9314, 0.7408], ["Hf", 0.9557, 0.2991, 0.8123], ["O", 0.011, 0.1806, 0.8439], ["O", 0.0307, 0.5324, 0.7207], ["N", 0.7971, 0.2629, 0.8431], ["O", 0.9659, 0.856, 0.7817], ["O", 0.9423, 0.743, 0.7111], ["O", 0.19, 0.3932, 0.7167], ["O", 0.812, 0.6666, 0.6585], ["O", 0.6572, 0.1238, 0.8978], ["Hf", 0.4303, 0.9106, 0.7467], ["O", 0.8229, 0.5562, 0.7719], ["Hf", 0.2346, 0.5351, 0.7542], ["N", 0.3316, 0.1676, 0.9603], ["O", 0.1793, 0.3274, 0.9623], ["N", 0.8445, 0.2339, 0.7238], ["Hf", 0.3753, 0.3306, 0.9309], ["Hf", 0.5217, 0.751, 0.6924], ["O", 0.9391, 0.1261, 0.7875], ["Hf", 0.6643, 0.1664, 0.6903], ["N", 0.3085, 0.7314, 0.7782], ["O", 0.4427, 0.3841, 0.7274], ["N", 0.8404, 0.1704, 0.9607], ["N", 0.325, 0.3295, 0.8443], ["O", 0.2286, 0.8663, 0.724], ["N", 0.291, 0.9827, 0.895], ["Hf", 0.6829, 0.3518, 0.8664], ["Hf", 0.8013, 0.0558, 0.7488], ["Hf", 0.84, 0.6719, 0.8093], ["Hf", 0.4892, 0.464, 0.8167], ["N", 0.1721, 0.8373, 0.6623], ["N", 0.8323, 0.182, 0.6633], ["O", 0.0354, 0.6976, 0.8268], ["N", 0.6411, 0.6906, 0.7155], ["N", 0.8893, 0.8438, 0.8405], ["O", 0.6852, 0.9338, 0.8586], ["O", 0.4793, 0.1118, 0.7217], ["Hf", 0.3197, 0.0247, 0.685], ["O", 0.6523, 0.6617, 0.7878], ["O", 0.3706, 0.5215, 0.783], ["Hf", 0.0336, 0.0246, 0.8118], ["O", 0.6709, 0.3403, 0.9628], ["O", 0.159, 0.8306, 0.9636], ["O", 0.3457, 0.7009, 0.7205], ["Hf", 0.2132, 0.6829, 0.8231], ["O", 0.1996, 0.2123, 0.9029], ["Hf", 0.0891, 0.8344, 0.8673], ["Hf", 0.8391, 0.4954, 0.9416], ["O", 0.6749, 0.8371, 0.6597], ["O", 0.9656, 0.8007, 0.9028], ["O", 0.2285, 0.7506, 0.8672], ["O", 0.3307, 0.6724, 0.6619], ["Hf", 0.83, 0.1324, 0.8729], ["N", 0.0075, 0.5106, 0.664], ["O", 0.176, 0.0154, 0.8415], ["Hf", 0.8425, 0.536, 0.6869], ["O", 0.5093, 0.6511, 0.8383], ["N", 0.4971, 0.0048, 0.9617], ["N", 0.4948, 0.0176, 0.6637], ["N", 0.332, 0.1897, 0.6607], ["O", 0.489, 0.5063, 0.9607], ["Hf", 0.0101, 0.1891, 0.9357], ["O", 0.6613, 0.7042, 0.9073], ["O", 0.9823, 0.983, 0.6599], ["N", 0.8285, 0.6648, 0.961], ["Hf", 0.5051, 0.7535, 0.7974], ["N", 0.502, 0.146, 0.8481], ["Hf", 0.3193, 0.3332, 0.689], ["O", 0.825, 0.4658, 0.898], ["Hf", 0.582, 0.0866, 0.8096], ["O", 0.5192, 0.3627, 0.7807], ["O", 0.4706, 0.5024, 0.6626], ["O", 0.844, 0.0099, 0.9123], ["Hf", 0.8581, 0.4056, 0.7512], ["O", 0.0041, 0.2952, 0.8983], ["Hf", 0.3853, 0.1975, 0.7533], ["Hf", 0.4682, 0.6671, 0.9314], ["O", 0.5014, 0.3176, 0.8985], ["O", 0.4362, 0.0626, 0.7783], ["Hf", 0.6374, 0.5386, 0.7458], ["O", 0.66, 0.8344, 0.9608], ["N", 0.9155, 0.9795, 0.7264], ["O", 0.489, 0.8392, 0.9092], ["O", 0.0496, 0.454, 0.7788], ["Hf", 0.0032, 0.3352, 0.6895], ["Hf", 0.841, 0.8408, 0.6901], ["Hf", 0.8474, 0.8241, 0.9333], ["O", 0.9904, 0.0011, 0.9616], ["Hf", 0.3174, 0.9875, 0.9412], ["O", 0.156, 0.3279, 0.66], ["Hf", 0.342, 0.1682, 0.868], ["Hf", 0.6607, 0.0233, 0.9362], ["N", 0.6132, 0.945, 0.7759], ["O", 0.769, 0.2462, 0.784], ["N", 0.4413, 0.8675, 0.8282], ["O", 0.3408, 0.4967, 0.9054], ["O", 0.2308, 0.1179, 0.717], ["N", 0.7173, 0.4207, 0.7214]]}, "structure_after_r2scan": {"lattice_angstrom": [[9.228, 5.328, 0.0], [-9.228, 5.328, 0.0], [0.0, 0.0, 44.001]], "sites_fractional": [["Si", 0.0025, 0.5014, 0.6238], ["Si", 0.1673, 0.8342, 0.6235], ["Si", 0.9983, 0.9981, 0.623], ["Si", 0.1643, 0.3305, 0.6218], ["Si", 0.3324, 0.6675, 0.623], ["Si", 0.3333, 0.1696, 0.6222], ["Si", 0.4953, 0.5006, 0.6244], ["Si", 0.6693, 0.8365, 0.6219], ["Si", 0.4996, 0.0034, 0.6243], ["Si", 0.6675, 0.3329, 0.6229], ["Si", 0.8306, 0.6678, 0.6203], ["Si", 0.8332, 0.1687, 0.6241], ["C", 0.1671, 0.6671, 0.6089], ["C", 0.333, 0.0015, 0.6085], ["C", 0.1645, 0.1654, 0.6082], ["C", 0.3312, 0.5, 0.609], ["C", 0.5001, 0.8346, 0.6097], ["C", 0.5022, 0.3376, 0.6093], ["C", 0.6623, 0.6661, 0.6084], ["C", 0.8339, 0.0024, 0.6086], ["C", 0.6665, 0.1674, 0.6086], ["C", 0.8345, 0.5008, 0.609], ["C", 0.9998, 0.8329, 0.6083], ["C", 1.0, 0.3346, 0.6088], ["Si", 0.1666, 0.6664, 0.5658], ["Si", 0.3333, 0.0002, 0.5658], ["Si", 0.1658, 0.1659, 0.5655], ["Si", 0.333, 0.5, 0.5658], ["Si", 0.4999, 0.8338, 0.5661], ["Si", 0.5007, 0.3344, 0.566], ["Si", 0.665, 0.666, 0.5655], ["Si", 0.8334, 0.0008, 0.5658], ["Si", 0.6664, 0.1665, 0.5659], ["Si", 0.8339, 0.4997, 0.5657], ["Si", 0.0006, 0.8336, 0.5655], ["Si", 0.9998, 0.3336, 0.5658], ["C", 0.1667, 0.5, 0.5514], ["C", 0.3333, 0.8333, 0.5514], ["C", 0.1667, 1.0, 0.5514], ["C", 0.3333, 0.3333, 0.5514], ["C", 0.5, 0.6667, 0.5514], ["C", 0.5, 0.1667, 0.5514], ["C", 0.6667, 0.5, 0.5514], ["C", 0.8333, 0.8333, 0.5514], ["C", 0.6667, 1.0, 0.5514], ["C", 0.8333, 0.3333, 0.5514], ["C", 0.0, 0.6667, 0.5514], ["C", 0.0, 0.1667, 0.5514], ["Si", 0.1667, 0.5, 0.5084], ["Si", 0.3333, 0.8333, 0.5084], ["Si", 0.1667, 1.0, 0.5084], ["Si", 0.3333, 0.3333, 0.5084], ["Si", 0.5, 0.6667, 0.5084], ["Si", 0.5, 0.1667, 0.5084], ["Si", 0.6667, 0.5, 0.5084], ["Si", 0.8333, 0.8333, 0.5084], ["Si", 0.6667, 1.0, 0.5084], ["Si", 0.8333, 0.3333, 0.5084], ["Si", 0.0, 0.6667, 0.5084], ["Si", 0.0, 0.1667, 0.5084], ["C", 0.1667, 0.6667, 0.494], ["C", 0.3333, 0.0, 0.494], ["C", 0.1667, 0.1667, 0.494], ["C", 0.3333, 0.5, 0.494], ["C", 0.5, 0.8333, 0.494], ["C", 0.5, 0.3333, 0.494], ["C", 0.6667, 0.6667, 0.494], ["C", 0.8333, 0.0, 0.494], ["C", 0.6667, 0.1667, 0.494], ["C", 0.8333, 0.5, 0.494], ["C", 0.0, 0.8333, 0.494], ["C", 0.0, 0.3333, 0.494], ["Si", 0.1667, 0.6667, 0.4511], ["Si", 0.3333, 0.0, 0.4511], ["Si", 0.1667, 0.1667, 0.4511], ["Si", 0.3333, 0.5, 0.4511], ["Si", 0.5, 0.8333, 0.4511], ["Si", 0.5, 0.3333, 0.4511], ["Si", 0.6667, 0.6667, 0.4511], ["Si", 0.8333, 0.0, 0.4511], ["Si", 0.6667, 0.1667, 0.4511], ["Si", 0.8333, 0.5, 0.4511], ["Si", 0.0, 0.8333, 0.4511], ["Si", 0.0, 0.3333, 0.4511], ["C", 1.0, 0.5, 0.437], ["C", 0.1667, 0.8333, 0.437], ["C", 0.0, 0.0, 0.437], ["C", 0.1667, 0.3333, 0.437], ["C", 0.3333, 0.6667, 0.437], ["C", 0.3333, 0.1667, 0.437], ["C", 0.5, 0.5, 0.437], ["C", 0.6667, 0.8333, 0.437], ["C", 0.5, 1.0, 0.437], ["C", 0.6667, 0.3333, 0.437], ["C", 0.8333, 0.6667, 0.437], ["C", 0.8333, 0.1667, 0.437], ["Si", 1.0, 0.5, 0.3939], ["Si", 0.1667, 0.8333, 0.3939], ["Si", 0.0, 0.0, 0.3939], ["Si", 0.1667, 0.3333, 0.3939], ["Si", 0.3333, 0.6667, 0.3939], ["Si", 0.3333, 0.1667, 0.3939], ["Si", 0.5, 0.5, 0.3939], ["Si", 0.6667, 0.8333, 0.3939], ["Si", 0.5, 1.0, 0.3939], ["Si", 0.6667, 0.3333, 0.3939], ["Si", 0.8333, 0.6667, 0.3939], ["Si", 0.8333, 0.1667, 0.3939], ["C", 0.1667, 0.6667, 0.3796], ["C", 0.3333, 0.0, 0.3796], ["C", 0.1667, 0.1667, 0.3796], ["C", 0.3333, 0.5, 0.3796], ["C", 0.5, 0.8333, 0.3796], ["C", 0.5, 0.3333, 0.3796], ["C", 0.6667, 0.6667, 0.3796], ["C", 0.8333, 0.0, 0.3796], ["C", 0.6667, 0.1667, 0.3796], ["C", 0.8333, 0.5, 0.3796], ["C", 0.0, 0.8333, 0.3796], ["C", 0.0, 0.3333, 0.3796], ["H", 0.1667, 0.6667, 0.3553], ["H", 0.3333, 0.0, 0.3553], ["H", 0.1667, 0.1667, 0.3553], ["H", 0.3333, 0.5, 0.3553], ["H", 0.5, 0.8333, 0.3553], ["H", 0.5, 0.3333, 0.3553], ["H", 0.6667, 0.6667, 0.3553], ["H", 0.8333, 0.0, 0.3553], ["H", 0.6667, 0.1667, 0.3553], ["H", 0.8333, 0.5, 0.3553], ["H", 0.0, 0.8333, 0.3553], ["H", 0.0, 0.3333, 0.3553], ["Si", 0.003, 0.4986, 0.0005], ["Si", 0.1638, 0.8293, 0.0008], ["Si", 0.9996, 0.9979, 0.0], ["Si", 0.17, 0.3325, 0.0001], ["Si", 0.3336, 0.6658, 0.0001], ["Si", 0.3325, 0.1644, 0.9992], ["Si", 0.4989, 0.499, 0.9993], ["Si", 0.6652, 0.8321, 0.9999], ["Si", 0.5001, 0.0001, 0.0001], ["Si", 0.6664, 0.3317, 0.0], ["Si", 0.8324, 0.6639, 0.9998], ["Si", 0.8352, 0.168, 0.9993], ["C", 0.1676, 0.6654, 0.0144], ["C", 0.3321, 0.9983, 0.0143], ["C", 0.1662, 0.1643, 0.014], ["C", 0.3341, 0.4992, 0.0142], ["C", 0.5004, 0.8329, 0.0142], ["C", 0.4995, 0.333, 0.0134], ["C", 0.6652, 0.6654, 0.0134], ["C", 0.8327, 0.9985, 0.0137], ["C", 0.6677, 0.1666, 0.0141], ["C", 0.8341, 0.4983, 0.0144], ["C", 0.9984, 0.8318, 0.0143], ["C", 0.0029, 0.3325, 0.0141], ["Si", 0.1669, 0.6664, 0.0573], ["Si", 0.3331, 0.9999, 0.0571], ["Si", 0.1664, 0.1659, 0.057], ["Si", 0.3334, 0.4997, 0.0571], ["Si", 0.5002, 0.8333, 0.0571], ["Si", 0.4997, 0.3333, 0.0568], ["Si", 0.666, 0.6663, 0.0569], ["Si", 0.8329, 0.9996, 0.0569], ["Si", 0.667, 0.1668, 0.057], ["Si", 0.8335, 0.4996, 0.0572], ["Si", 0.9996, 0.8332, 0.0572], ["Si", 0.0004, 0.333, 0.0571], ["C", 0.1667, 0.5, 0.0714], ["C", 0.3333, 0.8333, 0.0714], ["C", 0.1667, 1.0, 0.0714], ["C", 0.3333, 0.3333, 0.0714], ["C", 0.5, 0.6667, 0.0714], ["C", 0.5, 0.1667, 0.0714], ["C", 0.6667, 0.5, 0.0714], ["C", 0.8333, 0.8333, 0.0714], ["C", 0.6667, 1.0, 0.0714], ["C", 0.8333, 0.3333, 0.0714], ["C", 0.0, 0.6667, 0.0714], ["C", 0.0, 0.1667, 0.0714], ["Si", 0.1667, 0.5, 0.1144], ["Si", 0.3333, 0.8333, 0.1144], ["Si", 0.1667, 1.0, 0.1144], ["Si", 0.3333, 0.3333, 0.1144], ["Si", 0.5, 0.6667, 0.1144], ["Si", 0.5, 0.1667, 0.1144], ["Si", 0.6667, 0.5, 0.1144], ["Si", 0.8333, 0.8333, 0.1144], ["Si", 0.6667, 1.0, 0.1144], ["Si", 0.8333, 0.3333, 0.1144], ["Si", 0.0, 0.6667, 0.1144], ["Si", 0.0, 0.1667, 0.1144], ["C", 0.1667, 0.6667, 0.1288], ["C", 0.3333, 0.0, 0.1288], ["C", 0.1667, 0.1667, 0.1288], ["C", 0.3333, 0.5, 0.1288], ["C", 0.5, 0.8333, 0.1288], ["C", 0.5, 0.3333, 0.1288], ["C", 0.6667, 0.6667, 0.1288], ["C", 0.8333, 0.0, 0.1288], ["C", 0.6667, 0.1667, 0.1288], ["C", 0.8333, 0.5, 0.1288], ["C", 0.0, 0.8333, 0.1288], ["C", 0.0, 0.3333, 0.1288], ["Si", 0.1667, 0.6667, 0.1717], ["Si", 0.3333, 0.0, 0.1717], ["Si", 0.1667, 0.1667, 0.1717], ["Si", 0.3333, 0.5, 0.1717], ["Si", 0.5, 0.8333, 0.1717], ["Si", 0.5, 0.3333, 0.1717], ["Si", 0.6667, 0.6667, 0.1717], ["Si", 0.8333, 0.0, 0.1717], ["Si", 0.6667, 0.1667, 0.1717], ["Si", 0.8333, 0.5, 0.1717], ["Si", 0.0, 0.8333, 0.1717], ["Si", 0.0, 0.3333, 0.1717], ["C", 1.0, 0.5, 0.1859], ["C", 0.1667, 0.8333, 0.1859], ["C", 0.0, 0.0, 0.1859], ["C", 0.1667, 0.3333, 0.1859], ["C", 0.3333, 0.6667, 0.1859], ["C", 0.3333, 0.1667, 0.1859], ["C", 0.5, 0.5, 0.1859], ["C", 0.6667, 0.8333, 0.1859], ["C", 0.5, 1.0, 0.1859], ["C", 0.6667, 0.3333, 0.1859], ["C", 0.8333, 0.6667, 0.1859], ["C", 0.8333, 0.1667, 0.1859], ["Si", 1.0, 0.5, 0.2289], ["Si", 0.1667, 0.8333, 0.2289], ["Si", 0.0, 0.0, 0.2289], ["Si", 0.1667, 0.3333, 0.2289], ["Si", 0.3333, 0.6667, 0.2289], ["Si", 0.3333, 0.1667, 0.2289], ["Si", 0.5, 0.5, 0.2289], ["Si", 0.6667, 0.8333, 0.2289], ["Si", 0.5, 1.0, 0.2289], ["Si", 0.6667, 0.3333, 0.2289], ["Si", 0.8333, 0.6667, 0.2289], ["Si", 0.8333, 0.1667, 0.2289], ["C", 0.1667, 0.6667, 0.2432], ["C", 0.3333, 0.0, 0.2432], ["C", 0.1667, 0.1667, 0.2432], ["C", 0.3333, 0.5, 0.2432], ["C", 0.5, 0.8333, 0.2432], ["C", 0.5, 0.3333, 0.2432], ["C", 0.6667, 0.6667, 0.2432], ["C", 0.8333, 0.0, 0.2432], ["C", 0.6667, 0.1667, 0.2432], ["C", 0.8333, 0.5, 0.2432], ["C", 0.0, 0.8333, 0.2432], ["C", 0.0, 0.3333, 0.2432], ["H", 0.1667, 0.6667, 0.2675], ["H", 0.3333, 0.0, 0.2675], ["H", 0.1667, 0.1667, 0.2675], ["H", 0.3333, 0.5, 0.2675], ["H", 0.5, 0.8333, 0.2675], ["H", 0.5, 0.3333, 0.2675], ["H", 0.6667, 0.6667, 0.2675], ["H", 0.8333, 0.0, 0.2675], ["H", 0.6667, 0.1667, 0.2675], ["H", 0.8333, 0.5, 0.2675], ["H", 0.0, 0.8333, 0.2675], ["H", 0.0, 0.3333, 0.2675], ["O", 0.0023, 0.4967, 0.9633], ["Hf", 0.1835, 0.6852, 0.6905], ["O", 0.1469, 0.4607, 0.8376], ["N", 0.6891, 0.5044, 0.8412], ["O", 0.1999, 0.0802, 0.7756], ["O", 0.6115, 0.936, 0.7142], ["O", 0.3424, 0.6632, 0.9632], ["Hf", 0.2007, 0.3576, 0.8711], ["Hf", 0.7017, 0.7273, 0.8626], ["O", 0.6845, 0.3401, 0.6608], ["Hf", 0.4467, 0.9202, 0.8722], ["Hf", 0.0725, 0.9175, 0.7409], ["Hf", 0.9626, 0.283, 0.8121], ["O", 0.0159, 0.1648, 0.8438], ["O", 0.0519, 0.5172, 0.7221], ["N", 0.7979, 0.2414, 0.8417], ["O", 0.9735, 0.8394, 0.7814], ["O", 0.9527, 0.733, 0.7097], ["O", 0.1951, 0.373, 0.7173], ["O", 0.8153, 0.664, 0.6577], ["O", 0.6619, 0.1106, 0.8963], ["Hf", 0.441, 0.8976, 0.7459], ["O", 0.8305, 0.5389, 0.7717], ["Hf", 0.24, 0.5226, 0.7537], ["N", 0.3329, 0.1617, 0.96], ["O", 0.1788, 0.324, 0.9624], ["N", 0.8526, 0.2208, 0.723], ["Hf", 0.384, 0.3243, 0.9304], ["Hf", 0.5249, 0.7284, 0.6917], ["O", 0.9492, 0.1121, 0.7872], ["Hf", 0.6692, 0.1548, 0.6906], ["N", 0.3199, 0.7182, 0.7778], ["O", 0.4543, 0.3698, 0.7264], ["N", 0.8421, 0.1655, 0.9602], ["N", 0.3277, 0.3135, 0.8439], ["O", 0.2372, 0.8547, 0.7238], ["N", 0.2898, 0.9674, 0.8947], ["Hf", 0.6888, 0.3342, 0.8663], ["Hf", 0.8108, 0.0462, 0.7491], ["Hf", 0.8461, 0.655, 0.8087], ["Hf", 0.4925, 0.4475, 0.8165], ["N", 0.1769, 0.8317, 0.6623], ["N", 0.8378, 0.1815, 0.6628], ["O", 0.0411, 0.6795, 0.826], ["N", 0.6502, 0.6729, 0.7143], ["N", 0.8995, 0.8267, 0.8403], ["O", 0.6999, 0.9134, 0.8582], ["O", 0.4855, 0.1, 0.7213], ["Hf", 0.3252, 0.0181, 0.6844], ["O", 0.6614, 0.6478, 0.7874], ["O", 0.3789, 0.5063, 0.7821], ["Hf", 0.0408, 0.008, 0.8117], ["O", 0.6725, 0.3395, 0.9626], ["O", 0.1606, 0.8276, 0.9636], ["O", 0.353, 0.6876, 0.7198], ["Hf", 0.2192, 0.6676, 0.8228], ["O", 0.207, 0.2036, 0.9031], ["Hf", 0.0896, 0.8176, 0.8667], ["Hf", 0.8417, 0.4919, 0.9414], ["O", 0.678, 0.8316, 0.6598], ["O", 0.9618, 0.7844, 0.9021], ["O", 0.2347, 0.7382, 0.8663], ["O", 0.3327, 0.6684, 0.6613], ["Hf", 0.8354, 0.1133, 0.8725], ["N", 0.0085, 0.5049, 0.6646], ["O", 0.1831, 0.9988, 0.8411], ["Hf", 0.8376, 0.5248, 0.6849], ["O", 0.5178, 0.6349, 0.8382], ["N", 0.4996, 0.0005, 0.9612], ["N", 0.5002, 0.0161, 0.6631], ["N", 0.3331, 0.1819, 0.6605], ["O", 0.4901, 0.5002, 0.9607], ["Hf", 0.0138, 0.1833, 0.9361], ["O", 0.6631, 0.6936, 0.908], ["O", 0.9855, 0.9807, 0.6597], ["N", 0.8303, 0.6605, 0.961], ["Hf", 0.5137, 0.7404, 0.7974], ["N", 0.5047, 0.1303, 0.8479], ["Hf", 0.3251, 0.324, 0.6893], ["O", 0.8289, 0.4508, 0.898], ["Hf", 0.5887, 0.0732, 0.8095], ["O", 0.5266, 0.3478, 0.7805], ["O", 0.4734, 0.5014, 0.6626], ["O", 0.8475, 0.0024, 0.9129], ["Hf", 0.8712, 0.3931, 0.7508], ["O", 0.0082, 0.282, 0.8975], ["Hf", 0.3921, 0.1829, 0.7533], ["Hf", 0.4699, 0.6587, 0.9317], ["O", 0.507, 0.3028, 0.8986], ["O", 0.4447, 0.048, 0.7777], ["Hf", 0.6462, 0.5232, 0.7457], ["O", 0.6616, 0.8299, 0.9607], ["N", 0.924, 0.9672, 0.7268], ["O", 0.493, 0.831, 0.9093], ["O", 0.0597, 0.4437, 0.7799], ["Hf", 0.0115, 0.3274, 0.6895], ["Hf", 0.8493, 0.8342, 0.6898], ["Hf", 0.851, 0.8179, 0.9331], ["O", 0.993, 0.9962, 0.9616], ["Hf", 0.3187, 0.981, 0.941], ["O", 0.1631, 0.3243, 0.6597], ["Hf", 0.3457, 0.1542, 0.8679], ["Hf", 0.6626, 0.016, 0.936], ["N", 0.6207, 0.9296, 0.7751], ["O", 0.7797, 0.2279, 0.7825], ["N", 0.4522, 0.8567, 0.8281], ["O", 0.347, 0.4882, 0.9051], ["O", 0.2378, 0.1069, 0.7171], ["N", 0.7302, 0.4087, 0.7207]]}, "definitions": "The barrier for holes is the channel's valence edge less the insulator's, and that for electrons is the insulator's conduction edge less the channel's. By our own rule, the glass's valence edge passes over one filled level for every 20 anions, which in oxides usually puts it 0.2 to 0.7 eV under the highest, and with nitrogen can put it further. Its conduction edge passes over up to as many empty levels that are spread over fewer than ten atoms.", "run_times": ["r²SCAN and HSE06 on the channel's crystal (8 atoms): 8 s on 16 vCPUs (Intel Xeon).", "melt, quench and vibrations of the glass with PET-MAD, 6 runs (104 atoms): 945 to 2,884 s each on 4 vCPUs (AMD EPYC, Intel Xeon).", "r²SCAN relaxation of the glass in the DFT code, 6 runs (104 atoms): 218 to 362 s each on 16 vCPUs (AMD EPYC, Intel Xeon).", "levels of the glass in the DFT code, once with HSE06 and twice with dielectric-dependent PBE0, 6 runs (104 atoms): 527 to 971 s each on 16 vCPUs (AMD EPYC, Intel Xeon).", "melt and quench of the insulator on the channel with PET-MAD, 10 runs (277 atoms): 657 to 1,620 s each on 16 vCPUs (AMD EPYC, Intel Xeon).", "r²SCAN relaxation of the stack in the DFT code, 10 runs (373 atoms): 252 to 827 s each on 16 vCPUs (AMD EPYC, Intel Xeon)."]}